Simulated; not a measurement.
{"formula": "Nb2(PO4)3", "space_group": "C2/c", "property": "magnetic ordering temperature, exchange couplings and magnons", "method": {"name": "r²SCAN linear response, with a classical Monte Carlo", "program": "The DFT code and UppASD 6.0.2"}, "notes": ["These values belong to the calculated collinear order, which may well not be the real one, and another order would have others.", "The spins are turned slightly, with all the electrons free to relax, and the energy is mapped on E = −Σ J e·e over pairs of unit vectors, so a positive J favours parallel spins.", "The Curie–Weiss temperature is much rougher than an ordering temperature, and can have the wrong sign where couplings compete.", "A coupling's neighbours are the number of such pairs that an atom of its first site has, on average.", "The remaining notes are on the crystal's structure and ground state.", "Without a U, r²SCAN can turn an insulating oxide or halide with moments into a metal.", "r²SCAN can give a metal moments that are too large, or that the real one lacks, and can choose the wrong order."], "caution": "Some of these results are doubtful; see the notes after them.", "values": {"curie_temperature_K": 77, "mean_field_temperature_K": 161, "curie_weiss_temperature_K": 161, "model_keeps_the_order": true, "magnon_bandwidth_meV": 321, "spin_wave_stiffness_meV_Å2": 380, "exchange_stiffness_pJ_per_m": 0.62, "mean_spins_with_what_they_induce_μB": {"Nb": 0.5}, "chief_couplings": [{"pair": "Nb–Nb", "distance_Å": 4.83, "neighbours": 1, "J_meV": 14.8}, {"pair": "Nb–Nb", "distance_Å": 5.15, "neighbours": 1, "J_meV": 0.6}, {"pair": "Nb–Nb", "distance_Å": 5.2, "neighbours": 1, "J_meV": 20.4}, {"pair": "Nb–Nb", "distance_Å": 5.62, "neighbours": 1, "J_meV": 2.1}, {"pair": "Nb–Nb", "distance_Å": 5.71, "neighbours": 2, "J_meV": 0.7}, {"pair": "Nb–Nb", "distance_Å": 6.24, "neighbours": 2, "J_meV": 0.6}]}, "structure": {"cell": {"a": 15.166, "b": 8.751, "c": 8.925, "beta": 123.86}, "sites": [["Nb", "8f", 0.1073, 0.2491, 0.0757], ["P", "4e", 0, 0.4673, 0.25], ["P", "8f", 0.1404, 0.1114, 0.7449], ["O", "8f", 0.0465, 0.1822, 0.5738], ["O", "8f", 0.0653, 0.4318, 0.9176], ["O", "8f", 0.0768, 0.3682, 0.2331], ["O", "8f", 0.133, 0.138, 0.9064], ["O", "8f", 0.1421, 0.0625, 0.2191], ["O", "8f", 0.2429, 0.1789, 0.7789]], "relaxed_in": "r²SCAN", "starting_structure": "a measured one from the Crystallography Open Database"}, "ground_state": {"method": "r²SCAN", "program": "dft", "energy_above_hull_meV_per_atom": 0, "magnetic_order": "ferromagnetic", "kind_of_order_is_decided_in_this_method": false}, "notes_on_the_results": {"notes": ["No d or f shell in it has a moment of over 0.25 μB, so the model takes the atoms with the largest moments for its spins. Such moments needn't act as rigid spins, so its temperatures may be far off.", "An oxide or a halide without a gap is often a false metal, whose couplings can be far from the real crystal's.", "In this calculation it is a metal.", "All of one atom's couplings add up to: Nb +41.6 meV. The model fades them out between 12 and 24 Å, and each sum is of the faded ones, though the chief couplings are given whole.", "In the model this order is stable against every small turn, so no spiral, canting or other order lies lower.", "Moments this small change their size as they turn, which the model leaves out, so the temperatures may be wrong by a factor of two or more.", "The magnons are from linear spin-wave theory without anisotropy. Their stiffness is the geometric mean of three principal values that run from 170 to 860 meV Å². The higher magnons would be broadened by the electrons' spin flips. The model holds these small moments at a fixed size, so its magnons may be far off.", "The response is on a k-mesh of 196 points, with a smearing of 0.1 eV.", "A metal's distant couplings converge slowly. In our test on 142 metals of up to 16 atoms, by the force theorem, a k-mesh 1.5 times as fine, with the couplings faded out by 36 Å, changed the mean-field temperature by a median 1%. It changed those stiffnesses and magnon speeds that we would give as values by a median 3%, and one in ten by over 14%, and it reversed the order's stability against small turns in 9 of the metals.", "The remaining notes are on the crystal's structure and ground state.", "The crystal's relaxation began in space group R-3c with 34 atoms in the primitive cell, and didn't keep that symmetry.", "The magnetic order is undecided, since the lowest states are too close to rank with confidence.", "The ground state's Fermi level lies about 0.2 eV above a gap of about 3.4 eV, with 2 electrons between them for every 34 atoms."]}, "run_times": {"this_property": ["r²SCAN single point (34 atoms, 3×3×3 k-mesh, spin-polarised, light settings): 11 s on 16 vCPUs (AMD EPYC).", "r²SCAN single point with exchange couplings (34 atoms, 196 k-points, spin-polarised): 3.6 min on 16 vCPUs (AMD EPYC).", "UppASD, classical Heisenberg Monte Carlo temperature scan with the model's ground state and spin waves (4 spins and 1,000 couplings per cell, supercells of some thousands of spins): 2.3 min on 2 vCPUs (AMD EPYC).", "Together these used 65 vCPU-minutes."]}}